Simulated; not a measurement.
{"material": "amorphous SiO₂/largely crystalline HfO₂ with an oxide layer of 50% Li and 50% Mg", "family": "dipole layers between amorphous silica and largely crystalline hafnia", "design": {"dopant": "Li", "codopant": "Mg", "share": 50}, "added_cations_1e14_per_cm2": {"Li": 3.63, "Mg": 3.63}, "method": "Learned potentials made this structure. NEP89 quenched the two films, and PET-MAD relaxed them, and then, with every mass set to 25 u, melted the middle of the stack at 5000 K, held it at 3200 K for 4.5 ps, cooled it to 1400 K in 9 ps and then to 100 K, and relaxed it. r²SCAN at 500 eV (PAW, Γ point, dipole correction) then relaxed it for up to 12 steps, towards 0.12 eV/Å. Atoms tagged 0 stayed where the potentials put them, and those tagged 2 moved as one body. The undoped stacks' and crystalline oxides' values were calculated beforehand in the DFT code, with the same PAW files. A threshold shift is the vacuum step of a blank, which is the same stack with a layer of HfO₂, less this stack's.", "check_against_measurements": "This method missed its check: for six elements, differences between mean shifts were 0.32 V off, where 0.25 was allowed and predicting no change gives 0.44. That supports a large change's direction, and not its size. The other quantities are unchecked. No measured shift was compared for Li.", "limits": "There is no silicon channel, gate metal or fixed charge, and the layer was put at the interface by hand. The potentials have no explicit long-range electrostatics. PET-MAD's energies favour large dipoles more than r²SCAN's do, so it probably exaggerates differences between layers. The slab's free faces can set its gap. The melt's height is fixed by an assumed volume for each oxide, which the added thickness mostly repeats.", "note": "This is one small glass. Its step scatters from glass to glass by 0.6 to 1.2 V, depending on the layer, so only the mean of many is a prediction. A state's shares are as the DFT code divides it among the atoms, and another division would give other shares.", "zero_of_the_shifts": "The blank only adds HfO₂ to HfO₂, which should shift nothing, yet its vacuum step lies 0.26 ± 0.05 V from that of the stack with no layer, for an unknown cause. So the zero of these shifts is unsure by about that much, and those from the blank were mostly more negative than the measured ones.", "threshold_shift_of_all_cells_V": {"mean": -0.678, "standard_error": 0.085, "cells": 128, "mean_from_the_stack_with_no_layer": -0.414}, "r2SCAN": {"vacuum_step_hafnia_less_silica_eV": -0.483, "slab_gap_eV": 4.297, "highest_filled_state_shares": {"Si": 0.01, "O": 0.92, "Hf": 0.03, "Mg": 0.01, "Li": 0.03}, "lowest_empty_state_shares": {"Si": 0.0, "O": 0.39, "Hf": 0.61, "Mg": 0.0, "Li": 0.0}, "threshold_shift_V": -0.783, "largest_force_left_eV_per_angstrom": 0.079, "dopants": {"Li": {"effective_coordination_number": 3.2, "oxygen_bond_angstrom": 1.969, "share_of_its_oxygens_on_Si": 0.67, "share_of_its_oxygens_on_Hf": 0.58}, "Mg": {"effective_coordination_number": 4.32, "oxygen_bond_angstrom": 2.007, "share_of_its_oxygens_on_Si": 0.54, "share_of_its_oxygens_on_Hf": 0.46}}, "Si_O_Si_bridges": 42, "oxygens_on_one_Si": 12, "O_O_bonds": 0}, "structure_from_the_learned_potentials": {"cell_angstrom": [10.5, 10.5, 28.0], "elements": "Si O Si O O O O O O Si O O Si O O O Si O O O Si O O O Si O O O O O Si O Si Si Si Si Si Si O O O O O Si Si O O O Si O O Si O Si Si O O Si O Si O O O O Si O O O O O Si O O O O Hf O O O O Hf O O Hf O Hf Hf O O O O O Hf O Hf O Hf O Hf Hf Hf O Hf O Hf O Hf O Hf O O Hf O O Hf O Hf O O O O O O Hf Hf Hf Hf O O O O Hf O O O O O O O O O Hf O O O O O Mg O Li Li Mg O Mg Li Li Mg O", "tags": "11010110011110111000000011111010111100011100100100101001100110111001000112222112122212121111211211121212221122211211221112111221122222221111221211111111111111", "positions_angstrom": [[10.11, 2.319, 13.572], [9.682, 3.721, 14.1], [9.562, 9.841, 6.638], [10.331, 7.469, 11.83], [8.583, 8.67, 6.03], [8.896, 1.461, 12.902], [2.476, 0.82, 13.105], [3.155, 3.699, 8.193], [9.185, 4.072, 5.933], [3.565, 5.486, 11.581], [2.449, 0.174, 10.383], [0.245, 10.138, 11.669], [7.879, 7.949, 9.841], [2.905, 9.26, 7.926], [3.906, 8.613, 10.343], [5.728, 3.247, 10.076], [2.601, 9.261, 9.54], [1.441, 1.63, 7.629], [7.373, 2.01, 6.112], [2.531, 6.176, 7.643], [7.741, 3.559, 6.564], [5.068, 5.57, 7.923], [2.299, 7.861, 5.702], [6.284, 1.317, 8.384], [1.838, 10.468, 11.932], [1.307, 3.124, 9.943], [9.206, 8.9, 9.897], [5.016, 4.928, 11.94], [6.491, 0.612, 12.395], [8.574, 0.166, 7.655], [3.756, 8.408, 12.03], [7.752, 3.458, 8.22], [1.341, 5.246, 15.571], [6.946, 2.525, 9.303], [5.47, 3.404, 11.707], [7.565, 1.735, 12.043], [7.122, 0.737, 7.128], [2.515, 6.272, 6.025], [0.587, 4.054, 7.648], [2.262, 8.93, 12.372], [4.315, 2.475, 12.271], [3.403, 5.688, 9.998], [2.121, 0.061, 5.724], [1.067, 1.28, 6.06], [9.315, 6.158, 11.686], [4.037, 5.784, 5.548], [10.129, 0.573, 5.725], [1.257, 8.424, 9.829], [3.575, 5.255, 8.477], [0.416, 9.106, 7.15], [6.914, 3.182, 12.415], [7.108, 8.424, 6.729], [10.258, 4.877, 11.28], [5.492, 5.781, 6.362], [1.964, 9.177, 6.6], [6.748, 8.553, 10.775], [3.554, 6.859, 12.387], [1.657, 3.068, 8.365], [7.347, 8.009, 8.288], [0.976, 3.835, 11.358], [8.372, 6.481, 10.377], [6.373, 9.893, 6.569], [2.326, 4.52, 12.03], [0.735, 2.614, 12.399], [0.003, 8.743, 10.827], [0.985, 2.749, 5.351], [1.237, 5.369, 5.477], [7.913, 1.852, 10.426], [6.233, 7.219, 6.096], [6.572, 4.59, 6.036], [0.334, 4.105, 6.048], [8.513, 6.004, 13.054], [8.291, 9.005, 13.783], [2.352, 8.121, 20.829], [0.589, 3.188, 22.644], [4.101, 7.008, 21.116], [5.846, 5.601, 20.63], [0.143, 1.269, 14.663], [4.09, 1.876, 14.968], [7.605, 0.381, 22.581], [5.999, 0.224, 18.514], [4.097, 3.192, 22.642], [0.595, 0.379, 22.587], [4.094, 1.757, 21.117], [4.075, 6.405, 18.891], [0.601, 7.005, 21.122], [9.291, 0.271, 18.436], [7.592, 3.191, 22.64], [8.871, 6.703, 16.663], [0.674, 9.062, 15.077], [4.104, 1.144, 18.771], [6.01, 1.41, 16.869], [9.343, 4.341, 22.217], [7.703, 9.503, 18.908], [9.476, 5.615, 18.394], [2.339, 0.344, 20.632], [7.425, 2.886, 17.155], [0.578, 1.539, 19.006], [9.003, 5.38, 14.904], [2.342, 4.34, 22.217], [2.144, 10.487, 18.489], [5.844, 2.872, 20.822], [2.199, 5.453, 18.547], [4.093, 5.632, 22.583], [0.59, 1.754, 21.115], [4.107, 8.44, 22.644], [7.492, 8.139, 17.382], [0.609, 6.762, 18.945], [5.846, 4.342, 22.211], [7.6, 8.441, 22.642], [5.851, 8.124, 20.82], [6.007, 5.441, 18.478], [8.624, 9.77, 16.622], [9.344, 5.601, 20.636], [0.75, 2.804, 17.388], [9.332, 1.972, 17.121], [9.354, 9.593, 22.213], [9.354, 8.122, 20.829], [7.678, 6.825, 18.997], [2.051, 3.881, 15.111], [0.521, 6.119, 14.505], [0.605, 8.437, 22.649], [2.133, 1.27, 16.889], [4.063, 2.316, 16.865], [9.523, 9.983, 14.853], [7.596, 1.757, 21.111], [5.853, 9.59, 22.212], [0.362, 9.594, 18.244], [7.833, 4.342, 18.505], [5.848, 0.348, 20.63], [7.592, 5.633, 22.589], [7.6, 7.008, 21.116], [4.097, 0.381, 22.586], [2.342, 2.869, 20.832], [9.349, 0.347, 20.626], [2.337, 5.596, 20.634], [0.458, 4.208, 18.854], [5.988, 6.697, 16.976], [5.419, 3.781, 17.562], [2.878, 8.952, 17.629], [0.595, 5.63, 22.594], [2.352, 9.59, 22.218], [5.692, 9.148, 17.354], [9.343, 2.875, 20.824], [0.009, 4.679, 16.513], [7.542, 1.576, 18.984], [7.646, 4.169, 15.717], [4.29, 7.739, 17.31], [4.822, 9.216, 12.88], [5.554, 9.487, 9.788], [1.8, 0.284, 15.041], [4.647, 0.801, 13.303], [2.229, 6.187, 16.604], [6.807, 9.187, 12.612], [0.938, 7.766, 13.698], [1.123, 8.299, 16.888], [2.833, 2.784, 13.645], [2.692, 3.653, 17.787]]}, "structure_after_r2SCAN": {"cell_angstrom": [10.5, 10.5, 28.0], "elements": "Si O Si O O O O O O Si O O Si O O O Si O O O Si O O O Si O O O O O Si O Si Si Si Si Si Si O O O O O Si Si O O O Si O O Si O Si Si O O Si O Si O O O O Si O O O O O Si O O O O Hf O O O O Hf O O Hf O Hf Hf O O O O O Hf O Hf O Hf O Hf Hf Hf O Hf O Hf O Hf O Hf O O Hf O O Hf O Hf O O O O O O Hf Hf Hf Hf O O O O Hf O O O O O O O O O Hf O O O O O Mg O Li Li Mg O Mg Li Li Mg O", "tags": "11010110011110111000000011111010111100011100100100101001100110111001000112222112122212121111211211121212221122211211221112111221122222221111221211111111111111", "positions_angstrom": [[10.084, 2.286, 13.48], [9.58, 3.714, 13.808], [9.562, 9.841, 6.638], [10.31, 7.442, 11.746], [8.583, 8.67, 6.03], [8.843, 1.326, 12.936], [2.451, 0.771, 13.053], [3.155, 3.699, 8.193], [9.185, 4.072, 5.933], [3.54, 5.425, 11.587], [2.429, 0.161, 10.352], [0.205, 10.135, 11.639], [7.833, 7.917, 9.828], [2.905, 9.26, 7.926], [3.848, 8.567, 10.332], [5.777, 3.292, 10.051], [2.565, 9.244, 9.524], [1.441, 1.63, 7.629], [7.373, 2.01, 6.112], [2.531, 6.176, 7.643], [7.741, 3.559, 6.564], [5.068, 5.57, 7.923], [2.299, 7.861, 5.702], [6.284, 1.317, 8.384], [1.801, 10.438, 11.884], [1.304, 3.095, 9.92], [9.103, 8.943, 9.929], [4.971, 4.845, 11.994], [6.46, 0.489, 12.243], [8.574, 0.166, 7.655], [3.689, 8.346, 12.008], [7.752, 3.458, 8.22], [1.232, 5.159, 15.321], [6.967, 2.519, 9.296], [5.453, 3.342, 11.669], [7.543, 1.637, 12.008], [7.122, 0.737, 7.128], [2.515, 6.272, 6.025], [0.587, 4.054, 7.648], [2.199, 8.887, 12.309], [4.277, 2.365, 12.084], [3.415, 5.663, 10.005], [2.121, 0.061, 5.724], [1.067, 1.28, 6.06], [9.298, 6.134, 11.578], [4.037, 5.784, 5.548], [10.129, 0.573, 5.725], [1.18, 8.458, 9.762], [3.575, 5.255, 8.477], [0.416, 9.106, 7.15], [6.86, 3.054, 12.428], [7.108, 8.424, 6.729], [10.252, 4.86, 11.19], [5.492, 5.781, 6.362], [1.964, 9.177, 6.6], [6.656, 8.42, 10.757], [3.502, 6.802, 12.386], [1.657, 3.068, 8.365], [7.347, 8.009, 8.288], [0.938, 3.799, 11.318], [8.399, 6.45, 10.246], [6.373, 9.893, 6.569], [2.296, 4.45, 12.001], [0.668, 2.512, 12.263], [-0.061, 8.752, 10.786], [0.985, 2.749, 5.351], [1.237, 5.369, 5.477], [7.941, 1.84, 10.414], [6.233, 7.219, 6.096], [6.572, 4.59, 6.036], [0.334, 4.105, 6.048], [8.399, 5.99, 12.881], [8.291, 8.922, 13.608], [2.288, 7.926, 20.551], [0.525, 2.993, 22.366], [4.037, 6.813, 20.837], [5.782, 5.406, 20.352], [0.159, 1.338, 14.63], [4.12, 1.882, 14.772], [7.541, 0.186, 22.302], [5.942, 0.051, 18.246], [4.033, 2.997, 22.364], [0.531, 0.184, 22.308], [4.031, 1.562, 20.839], [4.013, 6.251, 18.608], [0.537, 6.81, 20.844], [9.238, 0.116, 18.179], [7.529, 2.996, 22.362], [8.816, 6.586, 16.426], [0.6, 9.079, 14.844], [4.049, 0.981, 18.527], [5.963, 1.249, 16.618], [9.279, 4.146, 21.939], [7.639, 9.337, 18.648], [9.417, 5.441, 18.145], [2.275, 0.149, 20.354], [7.36, 2.736, 16.912], [0.523, 1.38, 18.707], [8.881, 5.313, 14.715], [2.279, 4.145, 21.939], [2.082, 10.33, 18.216], [5.781, 2.677, 20.544], [2.133, 5.295, 18.277], [4.029, 5.437, 22.305], [0.527, 1.559, 20.837], [4.043, 8.245, 22.366], [7.432, 7.999, 17.124], [0.542, 6.591, 18.678], [5.782, 4.147, 21.933], [7.536, 8.246, 22.364], [5.787, 7.929, 20.542], [5.952, 5.307, 18.208], [8.56, 9.651, 16.377], [9.28, 5.406, 20.358], [0.682, 2.636, 17.056], [9.248, 1.823, 16.86], [9.29, 9.398, 21.935], [9.29, 7.927, 20.55], [7.597, 6.668, 18.725], [1.922, 3.795, 14.847], [0.417, 6.064, 14.28], [0.542, 8.242, 22.371], [2.112, 1.124, 16.623], [4.025, 2.186, 16.68], [9.456, 10.003, 14.64], [7.532, 1.562, 20.833], [5.79, 9.395, 21.934], [0.304, 9.434, 17.976], [7.77, 4.192, 18.243], [5.784, 0.153, 20.352], [7.528, 5.438, 22.311], [7.537, 6.812, 20.838], [4.034, 0.186, 22.307], [2.278, 2.674, 20.554], [9.285, 0.152, 20.347], [2.273, 5.401, 20.356], [0.394, 4.033, 18.545], [5.94, 6.538, 16.685], [5.368, 3.631, 17.342], [2.836, 8.826, 17.322], [0.531, 5.434, 22.316], [2.288, 9.395, 21.939], [5.638, 8.999, 17.056], [9.279, 2.68, 20.545], [-0.089, 4.558, 16.244], [7.476, 1.406, 18.717], [7.569, 4.034, 15.48], [4.231, 7.584, 17.007], [4.759, 9.152, 12.856], [5.511, 9.577, 9.958], [1.758, 0.211, 14.884], [4.629, 0.736, 13.193], [2.138, 6.074, 16.351], [6.741, 9.065, 12.57], [0.81, 7.732, 13.548], [1.065, 8.158, 16.62], [2.822, 2.728, 13.491], [2.626, 3.517, 17.495]]}, "run_times": ["melt and quench of 2 cells with the learned potential PET-MAD, 64 runs (158 atoms): 2,810 to 4,881 s each on 4 vCPUs (AMD EPYC, Intel Xeon).", "r²SCAN relaxation, 128 runs (158 atoms): 86 to 916 s each on 16 vCPUs (AMD EPYC, Intel Xeon).", "HSE06 single point, 4 runs (158 atoms): 367 to 1,049 s each on 16 vCPUs (AMD EPYC, Intel Xeon)."]}